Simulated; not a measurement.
{"step": "H2O2* → 2 OH*", "face": "Mo(110)", "about": "Part of a network of reactions for the thermal atomic layer deposition of Mo on itself. The slab was cut from the crystal at rev-vdW-DF2's lattice (a = 3.149 Å), and is 6.7 Å thick, with its lowest 50% of atoms held. In rev-vdW-DF2's tests of this slab with Cl, CO and an adatom, a finer k-mesh than the energies' moved an energy of adsorption by up to 0.03 eV (1.5%), a wider cell (where the site was the same) by 0.02 eV (0.8%), and more held layers by 0.02 eV (0.9%), where the percentages are of those energies' mean size. ", "method": "Plane-wave PAW DFT in our DFT code. rev-vdW-DF2 made the structures and vibrations, from starts that learned potentials proposed, and r²SCAN+rVV10, optB88-vdW and RPBE are single points on those structures. optB88-vdW is close kin to rev-vdW-DF2, so their agreement shows little, and RPBE has no dispersion, so it binds large fragments too weakly. A star marks what is adsorbed. Each fragment is alone in its cell on a clean face, where a film that grows is crowded and rough. Energies are electronic, with no zero-point energy unless they say so. The slab is Mo64, with its lowest 32 atoms held, in a cell of 1.12 nm² by 22.5 Å, with a dipole correction. Its k-mesh is 2×2 shifted for structures and 3×3 for energies, which are extrapolated from a Gaussian smearing of 0.2 eV. Each energy had a search for lower electronic states. rev-vdW-DF2's also tested for a magnet, and the other methods have spin only where it found one. Wavenumbers are with the slab held still, so by the reduced mass the stretch of a bond to one of its atoms is too low, by up to about half where that atom is much the lighter. Reactants and products are each at their lowest found, and apart, from runs that aren't among those timed here. Free molecules and solids were relaxed in rev-vdW-DF2 too, in cells and meshes of their own, and each method has one cutoff for them and the slab. Atoms count as bonded within 1.22 times the sum of their covalent radii plus 0.1 Å, and hollows of different stacking aren't told apart.", "search": "The learned potential PET-MAD began 18 scans and 40 guesses with the bonds half made, and refined the lowest, which it also tried at 24 other places. Another learned potential climbed from 32 copies of the lowest tops. DFT tried 3 of the lowest paths, and a lower one may exist. Moves between sites and conformers are taken to be faster than the step. One calculator jumped between all these structures, which is the likely cause of any warning on its trajectory's energy.", "known_errors": ["Against 15 barriers of small molecules on Ru, Rh, Ir and NiAl, derived from measurements (three are those of functionals that match molecular beams, one of them RPBE), the mean absolute error was 0.41 eV (46% of the mean size) in rev-vdW-DF2, 0.50 (55%) in r²SCAN+rVV10, 0.35 (39%) in optB88-vdW and 0.16 (18%) in RPBE. On average rev-vdW-DF2 put the 7 from the gas 0.56 eV (77%) too low, the 5 splittings on the surface 0.29 eV (31%) too low and the 3 recombinations 0.28 eV (22%) too high. In rev-vdW-DF2, 29 differences between them of over 0.2 eV (0.87 on average) were 58% off, and 86% had the right sign. So rev-vdW-DF2 missed our pass mark (0.2 eV and 25%, with differences under 50% off and 85% right in sign). RPBE met it. Trends between faces are barely tested. No measured case had a halogen, a precursor or a large ligand, or was on Mo or a silicide.", "A random 162 steps were searched again on PET-MAD alone, about three times as hard and from another seed. In rev-vdW-DF2 its top was over 0.1 eV lower (about 14% of a typical barrier) in 24, and that much higher in 11. Only 10 of the lower ones were converged saddles that lead to the products, and those were at most 0.5 eV lower.", "As a test of the program alone, VASP made r²SCAN+rVV10 single points on the same structures for 1099 steps of smaller fragments without spin. Its barriers differed from our DFT code's by a mean 0.004 eV (0.6% of their mean size), and by at most 0.03."], "outcome": "On the lowest proposed path DFT found no saddle, and its start relaxed straight to the products. The top is no stationary point: DFT relaxed it with its reacting coordinates held where PET-MAD's path was highest, and with springs on any other bond within the adsorbate that was about to part. Its distances from the slab were held too, as a first relaxation slid away from that point or was otherwise unsound.", "top_above_the_free_molecule_eV": {"rev-vdW-DF2": -0.87, "r²SCAN+rVV10": -0.89, "optB88-vdW": -0.91, "RPBE": -0.37, "range": "0.54 eV, 71% of their mean size (0.04 eV without RPBE)", "signs": "agree"}, "rates": {"about": "By transition-state theory, at kT/h over the highest in free energy of the top and the two sides, with no tunnelling, diffusion or count of equivalent paths. Where two fragments meet, a constant is per site, and is to be multiplied by both coverages. The adsorbate's atoms vibrate harmonically on a rigid slab, with imaginary modes and those under 50 cm⁻¹ raised to that, which understates the entropy of what is loosely bound.", "°C": [200, 300, 400], "backward": {"rev-vdW-DF2_zero_point_change_to_the_top_eV": -0.05, "rev-vdW-DF2_prefactor_over_the_top_at_300_°C_per_s": "6.9e+14", "log10_rate_constant_per_s": {"rev-vdW-DF2": [-42.1, -32.1, -25.1], "r²SCAN+rVV10": [-47.1, -36.2, -28.6], "optB88-vdW": [-42.4, -32.3, -25.2], "RPBE": [-36.7, -27.7, -21.3], "range": [10.4, 8.5, 7.3], "range_without_RPBE": [5.0, 4.1, 3.5]}}}, "in_rev-vdW-DF2": {"apart": {"OH*": "O to 3 Mo"}, "along_the_path": {"top": {"eV_against_the_top_on_the_structures_mesh": 0.0, "parting_O1–O3_Å": 1.61, "bonded": "O to 1 Mo"}, "after": {"eV_against_the_top_on_the_structures_mesh": -5.51, "parting_O1–O3_Å": 5.45, "bonded": "O to 3 Mo (×2)"}}, "at_the_top": {"bonds_to_the_slab_Å": {"O1–Mo(s)": [2.14]}, "own_bonds_Å": {"O1–H2": 0.98, "O1–O3": 1.61, "O3–H4": 0.99}, "bader_charge_e": -0.28, "bader_charges_e": {"O1": -0.74, "H2": 0.57, "O3": -0.61, "H4": 0.49}, "work_function_eV": {"clean": 4.84, "with_it": 5.0}, "d_band_centre_of_the_bonded_atoms_when_clean_eV": -0.21, "largest_move_of_a_slab_atom_Å": 0.11, "wavenumbers_cm-1": "332i 89i 18i 62 143 305 366 521 1000 1169 3350 3530", "structure_Å": "O1 0.00 0.00 2.24; H2 -0.29 -0.87 2.60; O3 -0.91 0.95 3.16; H4 -1.63 1.13 2.49; Mo(s) -0.19 0.04 0.11"}}, "notes": ["H2O2* has no energy, as it relaxed to 2 OH*.", "No barrier was sought between the gas and its adsorbed state."], "run_times": ["a search for a fragment's poses with the learned potential PET-MAD (68 atoms): 184 s on 16 vCPUs (AMD EPYC).", "a search for a step's saddles with the learned potential PET-MAD (68 atoms): 1,195 s on 16 vCPUs (AMD EPYC).", "rev-vdW-DF2 search for a saddle and its ends in our DFT code, with the learned potential PET-MAD choosing the steps, 3 runs (68 atoms): 288 to 2,420 s each on 16 vCPUs (AMD EPYC).", "rev-vdW-DF2 relaxation of a slab in our DFT code (64 atoms): 29 s on 16 vCPUs (AMD EPYC).", "rev-vdW-DF2 single point on a slab in our DFT code, with a search for lower electronic states, 3 runs (64 to 68 atoms): 19 to 309 s each on 16 vCPUs (AMD EPYC).", "r²SCAN+rVV10 single point on a slab in our DFT code, with a search for lower electronic states, 2 runs (64 to 68 atoms): 123 to 136 s each on 16 vCPUs (AMD EPYC).", "optB88-vdW single point on a slab in our DFT code, with a search for lower electronic states, 2 runs (64 to 68 atoms): 37 to 75 s each on 16 vCPUs (AMD EPYC, Intel Xeon).", "RPBE single point on a slab in our DFT code, with a search for lower electronic states, 2 runs (64 to 68 atoms): 32 to 64 s each on 16 vCPUs (AMD EPYC, Intel Xeon).", "searches for saddles and their ends with a learned potential, and not DFT (68 atoms): 31 s on one shared H100.", "rev-vdW-DF2 relaxation of a held top in our DFT code, with the learned potential PET-MAD choosing the steps (68 atoms): 89 s on 16 vCPUs (Intel Xeon).", "rev-vdW-DF2 force constants of an adsorbate by finite differences in our DFT code (68 atoms): 362 s on 16 vCPUs (AMD EPYC)."]}